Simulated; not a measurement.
{"formula": "Yb4Ni10Ga21", "space_group": "C2/m", "property": "Bader charges", "method": {"name": "r²SCAN, with Bader's analysis of the density", "program": "our DFT code", "known_error": "In our tests on over 100 crystals, our DFT code's and VASP's mean charges of an element differed by 0.01 e in the median, and by about 0.3 e at most, in perchlorates, where our DFT code's match a calculation with all the electrons."}, "notes": ["Sites are numbered by element in the order of the structure's list, and are given only where an element's atoms differ by 0.05 e or more.", "A Bader charge is not an oxidation state: in a salt it's usually smaller, and in an alloy it also counts how the atoms share the space.", "Our own script averages the atoms' charges, and gives any maximum of the density on a bond between two like atoms of a non-metal or metalloid to those atoms.", "Electrons between the atoms, as in an electride, count as an atom's unless the density has a maximum there.", "The values leave out spin–orbit coupling.", "The remaining notes are on the crystal's structure and ground state.", "One compound that might be among its lowest competing phases, Yb₂Ni₅Ga₅ (structure by analogy, space group Pm, with 36 atoms in its primitive cell), went uncalculated, so the energy above the hull may be too low.", "r²SCAN binds trivalent Yb too weakly, by about 0.6 eV for each Yb atom beyond its usual error, and divalent YbCl₂ by 0.4, in our tests against measurement. It also puts Yb's filled 4f levels too high, which narrows the gap of a compound of divalent Yb or closes it."], "caution": "The crystal's structure or ground state is in some doubt; see the notes after the results.", "structure": {"cell": {"a": 20.747, "b": 4.033, "c": 15.284, "beta": 124.91}, "sites": [["Yb", "4i", 0.2705, 0, 0.6765], ["Yb", "4i", 0.3805, 0, 0.1671], ["Ni", "4i", 0.0007, 0, 0.6842], ["Ni", "4i", 0.1521, 0, 0.3882], ["Ni", "4i", 0.2502, 0, 0.8851], ["Ni", "4i", 0.3692, 0, 0.3975], ["Ni", "4i", 0.476, 0, 0.8951], ["Ga", "2a", 0, 0, 0], ["Ga", "4i", 0.0395, 0, 0.8674], ["Ga", "4i", 0.1025, 0, 0.4988], ["Ga", "4i", 0.1147, 0, 0.2041], ["Ga", "4i", 0.1259, 0, 0.6945], ["Ga", "4i", 0.2035, 0, 0.0036], ["Ga", "4i", 0.2538, 0, 0.2072], ["Ga", "4i", 0.2992, 0, 0.4972], ["Ga", "4i", 0.3827, 0, 0.9472], ["Ga", "4i", 0.4351, 0, 0.7062], ["Ga", "4i", 0.494, 0, 0.4089]], "relaxed_in": "r²SCAN", "starting_structure": "a calculated one from the Materials Project"}, "values": {"mean_charges_e": {"Yb": 1.36, "Ni": -0.63, "Ga": 0.04}, "charges_of_unlike_sites_e": {"Ni1": -0.61, "Ni2": -0.6, "Ni3": -0.72, "Ni4": -0.63, "Ni5": -0.58, "Ga1": 0.13, "Ga2": -0.11, "Ga3": 0.15, "Ga4": -0.11, "Ga5": 0.03, "Ga6": -0.08, "Ga7": -0.11, "Ga8": 0.0, "Ga9": 0.2, "Ga10": 0.2, "Ga11": 0.19}, "mean_basin_volumes_Å3": {"Yb": 14.7, "Ni": 14.2, "Ga": 15.4}}, "ground_state": {"method": "r²SCAN", "program": "our DFT code", "energy_above_hull_meV_per_atom": 20, "magnetic_order": "none"}, "notes_on_the_results": {"notes": ["The remaining notes are on the crystal's structure and ground state.", "Spin–orbit coupling takes the ground state's density of states at the Fermi level from 0.46 to 0.71 per eV per atom. So large a change may come from a sharp peak, and is then unreliable."]}, "run_times": {"this_property": ["Our DFT code, r²SCAN single point with Bader charges (35 atoms, 192 k-points): 5.1 min on 16 vCPUs (Intel Xeon)."]}}